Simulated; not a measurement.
{"formula": "SrAgF4", "space_group": "I4/mcm", "property": "electric field gradients and quadrupole couplings", "method": {"name": "r²SCAN", "program": "dft", "known_error": "In our tests on 74 crystals, none a known magnet or with a U, 83 quadrupole couplings lay typically 10% from the measured ones, but small ones can be far off, and in four salts with nearly degenerate d orbitals Fe's Mössbauer splittings were mostly 1.6 to 3 times too large."}, "notes": ["The gradients are for atoms at rest. Vzz is the tensor's principal value of largest size. A coupling is the size of eQVzz/h, for the isotope's tabulated quadrupole moment Q (Stone, IAEA, INDC(NDS)-0833, 2021).", "The gradients are those of the magnetic state, whose order, uneven filling of the orbitals or slight distortion can give a site a gradient or an asymmetry that the structure's symmetry forbids. Where it makes a site's atoms differ, the largest is given. An NQR line leaves out the hyperfine field of that order, which would split it.", "The remaining notes are on the crystal's structure and ground state.", "r²SCAN can choose the wrong magnetic order, or give one to a crystal that really has none."], "caution": "The crystal's structure or ground state is in some doubt; see the notes after the results.", "structure": {"cell": {"a": 5.756, "c": 11.136}, "sites": [["Ag", "4d", 0, 0.5, 0], ["Sr", "4a", 0, 0, 0.25], ["F", "16l", 0.1873, 0.6873, 0.129]], "relaxed_in": "r²SCAN", "starting_structure": "a calculated one, made by putting other elements into a structure from the Materials Project or the Crystallography Open Database and relaxing it with the learned potential PET-OMat"}, "values": {"sites": {"Ag": {"Vzz_1e21_V_per_m2": -9.56, "asymmetry": 0.21}, "Sr": {"Vzz_1e21_V_per_m2": 2.75, "asymmetry": 0.0, "Vzz_axis": "along c", "isotope": "87Sr", "quadrupole_coupling_size_MHz": 20.3, "highest_NQR_line_MHz": 3.39}, "F": {"Vzz_1e21_V_per_m2": 9.49, "asymmetry": 0.13}}}, "ground_state": {"method": "r²SCAN", "program": "dft", "energy_above_hull_meV_per_atom": 0, "magnetic_order": "antiferromagnetic"}, "notes_on_the_results": {"notes": ["The remaining notes are on the crystal's structure and ground state.", "Without a U, the gap in r²SCAN of a compound with moments on an open d shell can be several times too narrow."]}, "run_times": {"this_property": ["r²SCAN single point with electric field gradients (24 atoms, 100 k-points, spin-polarised): 16 s on 16 vCPUs (AMD EPYC)."]}}